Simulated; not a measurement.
{"formula": "Sr3Cd8Ge4", "space_group": "I4/mmm", "property": "Seebeck coefficient against doping and temperature", "of": {"carriers": "holes"}, "method": {"name": "Boltzmann equation at a constant relaxation time, on HSE06's bands with spin–orbit coupling, as our own script fitted them to its levels and r²SCAN's", "program": "The DFT code and BoltzTraP2 26.3.1", "known_error": "In our tests on five undoped semimetals at 300 K, it had the wrong sign in two, and missed the measured coefficients by 8 to 79 μV/K, while it gave another, Fe₂VAl, a false gap of about 1 eV. In later tests with the DFT code on ScAs and WSi₂, whose bands overlap by over 1 eV, it had the right signs, and missed their small coefficients by up to 7 μV/K. Our only test on a doped crystal whose bands overlap by over 0.1 eV in r²SCAN was Cu₃SbSe₄, which is really a semiconductor, and there it missed measured coefficients by up to 370 μV/K."}, "notes": ["Each mass is that of one parabolic band with as many holes and the same conductivity or Seebeck coefficient. Those are of the holes alone, and count the undoped crystal's own among them. The Seebeck mass is null where no such band was found.", "The values without an axis are for grains of all orientations side by side.", "While one sign of carrier conducts, the coefficient depends on how the relaxation time changes with energy, and not on its length. The second set of values has scattering in proportion to the density of states, which in doped crystals missed measurements by more, nearly always falling short, and sometimes had the wrong sign. Among undoped semimetals it had the measured sign in CoSi, NbP, NbAs, TaAs and ScAs, but on r²SCAN's bands not in Fe₂VAl.", "Doping only moves the Fermi level in the static crystal's bands, which is crude at 10²¹ per cm³. Phonon drag and polarons are left out, and whether the crystal can be so doped or so heated isn't calculated."], "caution": "Some of these results are doubtful; see the notes after them.", "structure": {"cell": {"a": 4.516, "c": 35.941}, "sites": [["Sr", "2a", 0, 0, 0], ["Sr", "4e", 0, 0, 0.3291], ["Cd", "4d", 0, 0.5, 0.25], ["Cd", "4e", 0, 0, 0.1303], ["Cd", "8g", 0, 0.5, 0.0816], ["Ge", "4e", 0, 0, 0.2039], ["Ge", "4e", 0, 0, 0.4651]], "relaxed_in": "r²SCAN", "starting_structure": "a calculated one from the Open Quantum Materials Database"}, "values": {"seebeck_coefficient_microvolt_per_K": null}, "ground_state": {"method": "r²SCAN", "program": "dft", "energy_above_hull_meV_per_atom": 0, "magnetic_order": "none"}, "notes_on_the_results": {"notes": ["The interpolation puts a band edge 46 meV beyond every calculated level, which is more than our check allows. So the figures are only a guide, and aren't counted as this crystal's values.", "The bands are r²SCAN's, corrected by a fit to HSE06's own levels at 48 k-points. Near the edges the fit misses a point that is left out of it by about 11 meV, on average.", "The bands have an overlap of 2.60 eV, against an overlap of 2.34 eV in r²SCAN with spin–orbit coupling. A narrow gap or an overlap can change much with the method, and these results with it.", "Within 0.3 eV of their top, the valence bands have maxima at a point near k = (0.11, 0.11, 0.36) (8 valleys). Here k is in the reciprocal axes of the conventional cell. Near the valence band's top the fit misses one of HSE06's own levels by 26 meV, so a valley there may be only the fit's, and the holes' masses and coefficients may be well off. Valleys with a barrier of under 15 meV between them count as one.", "BoltzTraP2 interpolated the bands from 611 k-points that symmetry leaves distinct, and misses further points in and around the overlap by about 9 meV.", "If the real crystal has a gap, even HSE06 may leave it too narrow or closed, since the structure was relaxed without one, which can move the bonds that set it.", "The undoped crystal's own electrons and holes change the coefficient by 10 μV/K or more up to 10²¹ per cm³ at 300 K, up to 10²¹ at 600 K and up to 10²¹ at 900 K, and the second set's often at heavier doping and lower temperature too. Those values, of which some even have their sign reversed, hang on the overlap, and on giving electrons and holes the same relaxation time.", "The undoped values hang on the overlap, and the coefficient above all on the assumption that electrons and holes have the same relaxation time. At 300, 600 and 900 K the two sets disagree even in its sign, so the bands alone don't settle it.", "The highest power factor is sought among the dopings of 10¹⁷ to 10²¹ per cm³ that give the coefficient the carriers' own sign, and leave the Fermi level within 0.5 eV of the overlap. At 600 and 900 K it is still rising at one of those limits. At 300, 600 and 900 K its coefficient is under 100 μV/K in size, so the carriers' own conduction of heat would leave a poor thermoelectric."]}, "run_times": {"this_property": ["r²SCAN+SOC single point with band energies, 15 runs (15 atoms, 243 k-points): from 54 s (bands at 6 k-points) to 3.2 min (bands at 62 k-points) on 16 vCPUs (Intel Xeon), summing to 30 min.", "Gaussian-process model of a hybrid's correction to the bands, 4 runs: 1 to 2 s each on 4 vCPUs (AMD EPYC), summing to 6 s.", "HSE06+SOC single point with band energies, 7 runs (15 atoms, 25 k-points, bands at 6 k-points, light settings): 2.6 to 5.3 min each on 16 vCPUs (Intel Xeon), summing to 24 min.", "BoltzTraP2, band interpolation and Boltzmann transport (15 atoms, 21 bands, 611 irreducible k-points): 19 s on 4 vCPUs (AMD EPYC).", "BoltzTraP2, band interpolation and search for valleys (15 atoms, 21 bands, 611 irreducible k-points): 14 s on 4 vCPUs (AMD EPYC).", "Together these used 15 vCPU-hours."]}}